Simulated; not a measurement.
{"formula": "Cu2BeSiTe4", "space_group": "I-42m", "property": "band gap under pressure", "method": {"name": "r²SCAN+rVV10, from cells of slightly less and more volume with the shape and atoms relaxed, at 0 K", "program": "dft", "known_error": "In our tests of r²SCAN on nine mostly stiff crystals without moments, the gap's dE/d ln V was on average 1.0 eV from the measured one and its dE/dP 7 meV per GPa, though a soft crystal's error per GPa can be many times that."}, "notes": ["The remaining notes are on the crystal's structure and ground state.", "The ground state's two gaps alone don't show whether spin–orbit coupling has inverted the bands.", "r²SCAN+rVV10 puts Cu's and Ag's filled d levels too high, so such a compound's gap is typically 0.6 to 1.1 eV too narrow, and can close.", "With spin–orbit coupling a gap in r²SCAN+rVV10 is usually too narrow, unless the bands are inverted, so it needn't be nearer the real one than the gap without."], "caution": "Some of these results are doubtful; see the notes after them.", "values": {"gap_slope_with_pressure_meV_per_GPa": 22.2, "gap_slope_with_log_volume_eV": -1.38, "least_direct_gap_slope_with_log_volume_eV": -1.89, "hydrostatic_bulk_modulus_GPa": 62.1}, "structure": {"cell": {"a": 5.786, "c": 11.838}, "sites": [["Cu", "4d", 0, 0.5, 0.25], ["Be", "2a", 0, 0, 0], ["Si", "2b", 0, 0, 0.5], ["Te", "8i", 0.244, 0.244, 0.1245]], "relaxed_in": "r²SCAN+rVV10", "starting_structure": "a calculated one, made by putting other elements into a structure from the Materials Project or the Crystallography Open Database and relaxing it with the learned potential PET-OMat"}, "ground_state": {"method": "r²SCAN+rVV10", "program": "dft", "energy_above_hull_meV_per_atom": 33, "band_gap_eV": 0.31, "band_gap_with_spin_orbit_eV": 0.15, "magnetic_order": "none"}, "notes_on_the_results": {"notes": ["With 1% less and more volume (steps of 0.01 in ln V), and the shape and atoms relaxed, the pressure changes by +0.64 and −0.61 GPa, which is a bulk modulus of 62.1 GPa. Each 1% of volume changes a by 0.35% and c by 0.31%.", "The r²SCAN+rVV10 gap changes by +15 meV when squeezed and by −13 meV when stretched, so dE/d ln V is −1.38 eV and dE/dP is 22.2 meV per GPa.", "The least direct gap changes by +19 meV when squeezed and by −19 meV when stretched, so its dE/d ln V is −1.89 eV and its dE/dP is 30.4 meV per GPa.", "Spin–orbit coupling more than halves the gap in r²SCAN+rVV10, so these values, which leave it out, may be far off."]}, "run_times": {"this_property": ["r²SCAN+rVV10 relaxation in a fixed cell, 5 runs (8 atoms, 200 k-points): from 7 s (1 step) to 11 s (3 steps) on 16 vCPUs (AMD EPYC), summing to 46 s.", "r²SCAN+rVV10 single point with band energies, 3 runs (8 atoms, 147 k-points, bands at 38 k-points): 15 to 17 s each on 4 vCPUs (AMD EPYC), summing to 48 s.", "Together these used 15 vCPU-minutes."]}}